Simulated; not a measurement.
{"formula": "Co2NiIr", "space_group": "I-4m2", "property": "Mössbauer parameters", "of": {"nucleus": "193Ir"}, "method": {"name": "r²SCAN", "program": "dft", "known_error": "These runs use the DFT code's usual PAW data, as the ground state did."}, "notes": ["The hyperfine field rests on the calculated magnetic order, leaves out its orbital and dipolar parts, which can be as large, and isn't given as a value. It has hardly been tested at this nucleus, and may be several times off.", "Spin–orbit coupling is left out, which can move the gradients at and beside Ir. In our tests it moved some heavy elements' by next to nothing, and Bi's in Bi₂Se₃ by over half.", "The gradients are those of the magnetic state, whose order, uneven filling of the orbitals or slight distortion can give a site a gradient or an asymmetry that the structure's symmetry forbids.", "The remaining notes are on the crystal's structure and ground state.", "r²SCAN puts the magnetic metals Cr, Fe and Co too low in energy beside many of their compounds, so one that has been made can seem unstable, most of all where that element is among its competing phases.", "The magnetic orders were compared without spin–orbit coupling, which is strong on Ir, and can change which is lowest.", "r²SCAN can give a metal moments that are too large, or that the real one lacks, and can choose the wrong order."], "structure": {"cell": {"a": 3.642, "c": 7.14}, "sites": [["Co", "2a", 0, 0, 0], ["Co", "2c", 0, 0.5, 0.25], ["Ni", "2b", 0, 0, 0.5], ["Ir", "2d", 0, 0.5, 0.75]], "relaxed_in": "r²SCAN", "starting_structure": "a calculated one from the Alexandria database"}, "values": {"sites": {"Ir": {"isomer_shift_mm_per_s": 0.8, "quadrupole_splitting_mm_per_s": -0.07, "Vzz_1e21_V_per_m2": -0.48, "asymmetry": 0, "Vzz_axis": "along c", "contact_hyperfine_field_T": null}}}, "ground_state": {"method": "r²SCAN", "program": "dft", "energy_above_hull_meV_per_atom": 13, "magnetic_order": "ferromagnetic"}, "notes_on_the_results": {"notes": ["The parameters are for atoms at rest. Velocities are for the γ ray of 73 keV. The splitting has the sign of eQVzz, for the ground level's tabulated quadrupole moment Q of +751 mb (Stone, IAEA, INDC(NDS)-0833, 2021).", "At Ir the calculation gives a contact hyperfine field of −96.2 T, counted as positive along the crystal's net spin moment.", "By Löwdin's projections in the DFT code, Ir's d orbitals hold 8.13 electrons, and dxy + dx²−y² − (dxz + dyz)/2 − dz² is −0.03, with z along the axis of Vzz. These counts move charge from anions to cations, so they compare only between sites with like neighbours, and to about 0.03 electron. A positive imbalance makes Vzz more positive, but uneven p orbitals, which aren't counted, often outweigh it.", "The isomer shift is against Ir metal, from the density at the nucleus by a straight line that is fitted to the measured shifts of 7 sites. So few sites make the known error itself unsure, and five of them are complex ions, which we calculated in salts of our own choice."]}, "run_times": {"this_property": ["r²SCAN single point with electric field gradients (4 atoms, 21,296 k-points, spin-polarised): 95 s on 16 vCPUs (Intel Xeon).", "r²SCAN single point with electric field gradients on a coarser k-mesh as a check (4 atoms, 8,192 k-points, spin-polarised): 2.8 min on 4 vCPUs (Intel Xeon).", "r²SCAN single point (4 atoms, 4,500 k-points, spin-polarised): 3.0 min on 4 vCPUs (Intel Xeon).", "Together these used 48 vCPU-minutes."]}}